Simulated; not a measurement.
{"formula": "K3Y3TiS8", "space_group": "R-3m", "property": "refractive index and optical absorption", "method": {"name": "r²SCAN+rVV10 by independent particles, moved to HSE06's gap, without excitons, local fields, phonons or spin–orbit coupling", "program": "dft", "known_error": "In our tests on 54 crystals with direct gaps over 1.2 eV, it missed the refractive index measured below the gap by 3% on average, while Abbe numbers were about a quarter too high, and absorption near the edge was often only half the measured."}, "notes": ["The onsets share the error of HSE06's gap. In our tests on 150 semiconductors to which it gave 1 to 4 eV, HSE06 missed the measured gap by 0.3 eV on average, and was up to about 1 eV too narrow in ionic ones.", "The remaining notes are on the crystal's structure and ground state.", "The gap in r²SCAN+rVV10 is typically 20 to 30% too narrow, by our tests."], "structure": {"cell": {"a": 7.799, "c": 22.168}, "sites": [["K", "9d", 0.5, 0, 0.5], ["Y", "9e", 0.5, 0, 0], ["Ti", "3a", 0, 0, 0], ["S", "6c", 0, 0, 0.265], ["S", "18h", 0.1528, 0.8472, 0.0635]], "relaxed_in": "r²SCAN+rVV10", "starting_structure": "a calculated one from the Alexandria database"}, "values": {"refractive_index_at_long_wavelengths": 2.28, "electronic_permittivity": 5.19, "refractive_index_at_589_nm": 2.52, "refractive_index_at_589_nm_by_polarisation": {"across c": 2.63, "along c": 2.3}, "birefringence_at_long_wavelengths": 0.193, "birefringence_at_589_nm": 0.329, "abbe_number": null, "onset_of_direct_absorption_at_1_per_μm_eV": 2.37, "onset_above_band_gap_eV": 0.1, "onset_of_direct_absorption_at_10_per_μm_eV": 2.7, "direct_absorption_at_589_nm_per_μm": 0, "efficiency_of_an_ideal_solar_cell_0.5_μm_thick_by_direct_absorption_percent": 14.8}, "ground_state": {"method": "r²SCAN+rVV10", "program": "dft", "energy_above_hull_meV_per_atom": 39, "magnetic_order": "none"}, "notes_on_the_results": {"notes": ["Every transition is moved up by 0.74 eV, which makes the least direct gap 2.27 eV, as in HSE06. That is also its band gap.", "The transition across r²SCAN+rVV10's least direct gap, at Γ, is weak: its Kane energy 2|p|²/m is 0.08 eV, as a mean over polarisations (0.11 across c and 0.00 along c). That is summed over the 2 transitions within about 0.03 eV of the lowest. The first transition at that point whose mean Kane energy is 1 eV or more lies 0.84 eV higher.", "Some polarisation reaches 1 per μm at 2.36 eV, and at 2.62 eV all of them do, a spread of 0.26 eV. By axis, it is first reached at 2.36 eV across c and 2.62 eV along c.", "Up to 9 eV, the mean ε₂, smoothed by 0.1 eV, has peaks of 3.9 at 3.2 eV, 4.7 at 4.2 eV, 4.4 at 5.8 eV and 6.0 at 8.0 eV.", "The mean index rises by 0.2992 from 656 to 486 nm, for an Abbe number of 5.1, which doesn't count, since the crystal absorbs at or near those wavelengths.", "Sunlight (AM1.5G) offers 9.4 mA/cm² above the band gap of 2.27 eV, of which a film 500 nm thick on a mirror, with no reflection at its front, absorbs 8.2. With only the radiative loss of a perfect absorber with that gap, a film's efficiency would be 14.8%."]}, "run_times": {"this_property": ["HSE06 single point with band energies (15 atoms, 25 k-points, bands at 3 k-points): 25 s on 16 vCPUs (Intel Xeon).", "r²SCAN+rVV10 single point with independent-particle optics (15 atoms, 4×4×4 k-mesh, 151 bands, k·p interpolation between the k-points): 90 s on 4 vCPUs (Intel Xeon).", "r²SCAN+rVV10 single point with independent-particle optics (15 atoms, 4×4×4 k-mesh, 1 k-point for the optics, 47 empty bands): 53 s on 4 vCPUs (Intel Xeon).", "Together these used 16 vCPU-minutes."]}}